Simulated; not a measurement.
{"formula": "Ba2Si3O8", "space_group": "P2_1", "property": "elastic stiffness", "method": {"name": "r²SCAN, from the stresses under strains of about 1% with the atoms relaxed, at 0 K", "program": "dft", "known_error": "In our tests of r²SCAN on semiconductors and insulators without moments, the bulk modulus was typically 6% from the measured one (167 crystals), and the shear modulus 4%, mostly too high (57)."}, "notes": ["The constants are the independent ones, in Voigt's notation, with x along a and y in the plane of a and b.", "The first three moduli are a polycrystal's, as Hill's means of Reuss's and Voigt's bounds, and they give the sound speeds and the Debye temperature. The hydrostatic bulk modulus is a single crystal's, in the limit of zero pressure. The minimum conductivity is Cahill's estimate of what vibrations alone would carry in the same solid fully disordered, at high temperature, and isn't the crystal's.", "An elastically stable crystal can still have unstable vibrations.", "The remaining notes are on the crystal's structure and ground state.", "The gap in r²SCAN is typically 20 to 30% too narrow, by our tests."], "values": {"bulk_modulus_GPa": 62.6, "shear_modulus_GPa": 34.7, "young_modulus_GPa": 87.9, "poisson_ratio": 0.27, "elastically_stable": true, "elastic_constants_GPa": {"C11": 97.9, "C12": 36.8, "C13": 53.5, "C22": 106, "C23": 32.1, "C33": 117, "C44": 36.7, "C55": 37.0, "C66": 37.2, "C15": 5.2, "C25": 3.2, "C35": -5.6, "C46": -0.5}, "density_g_per_cm3": 3.96, "hydrostatic_bulk_modulus_GPa": 62.3, "bulk_modulus_bounds_GPa": [62.3, 62.9], "shear_modulus_bounds_GPa": [34.0, 35.4], "universal_anisotropy_index": 0.21, "bulk_over_shear_modulus": 1.8, "young_moduli_along_x_y_z_GPa": [67.2, 90.4, 84.5], "linear_compressibilities_along_x_y_z_per_TPa": [5.59, 6.23, 4.24], "longitudinal_sound_speed_km_per_s": 5.25, "transverse_sound_speed_km_per_s": 2.96, "mean_sound_speed_km_per_s": 3.3, "debye_temperature_K": 392, "minimum_lattice_thermal_conductivity_W_per_m_K": 0.99}, "measured": ["Measured on Ba2Si3O8 (phase not stated): density 3.93 g/cm³ (given as specific gravity).", "Measured on Ba2Si3O8 (orthorhombic): density 3.93 g/cm³."], "structure": {"cell": {"a": 12.471, "b": 4.693, "c": 13.992, "beta": 93.49}, "sites": [["Ba", "2a", 0.0819, 0, 0.1108], ["Ba", "2a", 0.083, 0.9548, 0.6113], ["Ba", "2a", 0.356, 0.4677, 0.5308], ["Ba", "2a", 0.3568, 0.4557, 0.0328], ["Si", "2a", 0.1497, 0.0222, 0.3886], ["Si", "2a", 0.1506, 0.9312, 0.8884], ["Si", "2a", 0.2236, 0.4324, 0.7753], ["Si", "2a", 0.2239, 0.5289, 0.2758], ["Si", "2a", 0.4715, 0.5256, 0.812], ["Si", "2a", 0.4749, 0.5269, 0.3123], ["O", "2a", 0.0293, 0.9532, 0.4153], ["O", "2a", 0.0309, 0.0097, 0.9152], ["O", "2a", 0.1409, 0.6032, 0.8424], ["O", "2a", 0.1468, 0.356, 0.3474], ["O", "2a", 0.184, 0.8576, 0.2899], ["O", "2a", 0.1898, 0.1004, 0.7923], ["O", "2a", 0.213, 0.4495, 0.1659], ["O", "2a", 0.2135, 0.4991, 0.6644], ["O", "2a", 0.2352, 0.9541, 0.9787], ["O", "2a", 0.2347, 0.9819, 0.4778], ["O", "2a", 0.3429, 0.49, 0.8272], ["O", "2a", 0.3457, 0.497, 0.3252], ["O", "2a", 0.4649, 0.9469, 0.5887], ["O", "2a", 0.4657, 0.9445, 0.0901], ["O", "2a", 0.4962, 0.8587, 0.7855], ["O", "2a", 0.4987, 0.3593, 0.7136]], "relaxed_in": "r²SCAN", "starting_structure": "a calculated one from the Materials Project"}, "ground_state": {"method": "r²SCAN", "program": "dft", "energy_above_hull_meV_per_atom": 0, "magnetic_order": "none"}, "run_times": {"this_property": ["r²SCAN relaxation in a fixed cell for the elastic constants, 9 runs (52 atoms, 24 k-points): from 73 s (4 steps) to 4.2 min (8 steps) on 16 vCPUs, summing to 29 min."]}}